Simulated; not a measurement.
{"formula": "AgZnPS4", "space_group": "Pna2_1", "property": "Seebeck coefficient against doping and temperature", "of": {"carriers": "holes"}, "method": {"name": "Boltzmann equation at a constant relaxation time, on HSE06's bands with spin–orbit coupling, as our own script fitted them to its levels and r²SCAN's", "program": "The DFT code and BoltzTraP2 26.3.1", "known_error": "In our only tests with gaps over 1 eV in r²SCAN, on three oxides and TiCoSb, whose gaps reach 2.2 eV, it fell short of all 14 measured coefficients, typically by a third. Our checks add no k-points between the lines that a note describes, so a value can occasionally be off by several times what they show, above all where many bands cross near an edge, as in a supercell."}, "notes": ["Each mass is that of one parabolic band with as many holes and the same conductivity or Seebeck coefficient.", "The values without an axis are for grains of all orientations side by side.", "While one sign of carrier conducts, the coefficient depends on how the relaxation time changes with energy, and not on its length. The second set of values has scattering in proportion to the density of states, which in doped crystals missed measurements by more, nearly always falling short, and sometimes had the wrong sign.", "Doping only moves the Fermi level in the static crystal's bands, which is crude at 10²¹ per cm³. Phonon drag and polarons are left out, and whether the crystal can be so doped or so heated isn't calculated.", "The remaining notes are on the crystal's structure and ground state.", "r²SCAN puts Cu's and Ag's filled d levels too high, so such a compound's gap is typically 0.6 to 1.1 eV too narrow, and can close."], "values": {"net_doping_per_cm3": [1e+18, 1e+19, 1e+20, 1e+21], "seebeck_coefficient_microvolt_per_K": {"300 K": [509, 314, 152, 70], "600 K": [654, 457, 270, 119], "900 K": [731, 533, 338, 161]}, "seebeck_coefficient_with_scattering_by_density_of_states_microvolt_per_K": {"300 K": [443, 248, 71, -34], "600 K": [551, 353, 162, 4], "900 K": [626, 428, 232, 55]}, "seebeck_coefficient_by_axis_microvolt_per_K": {"a": {"300 K": [508, 314, 146, 59], "600 K": [640, 442, 254, 98], "900 K": [709, 511, 316, 136]}, "b": {"300 K": [495, 300, 129, 46], "600 K": [621, 424, 236, 91], "900 K": [704, 506, 312, 144]}, "c": {"300 K": [534, 342, 195, 93], "600 K": [705, 508, 319, 150], "900 K": [769, 571, 374, 188]}}, "conductivity_over_relaxation_time_1e18_per_ohm_m_s": {"300 K": [0.025, 0.25, 2.3, 13], "600 K": [0.015, 0.15, 1.4, 9.4], "900 K": [0.0097, 0.096, 0.93, 7.2]}, "conductivity_over_relaxation_time_by_axis_1e18_per_ohm_m_s": {"a": {"300 K": [0.03, 0.3, 2.7, 13], "600 K": [0.017, 0.17, 1.5, 9.2], "900 K": [0.0098, 0.097, 0.93, 6.7]}, "b": {"300 K": [0.03, 0.29, 2.5, 9.2], "600 K": [0.015, 0.15, 1.3, 6.8], "900 K": [0.008, 0.079, 0.75, 5.1]}, "c": {"300 K": [0.017, 0.17, 1.7, 17], "600 K": [0.015, 0.15, 1.4, 12], "900 K": [0.011, 0.11, 1.1, 9.8]}}, "fermi_level_below_the_valence_band_top_eV": {"300 K": [-0.09, -0.02, 0.06, 0.17], "600 K": [-0.26, -0.14, -0.01, 0.14], "900 K": [-0.47, -0.29, -0.11, 0.09]}, "conductivity_mass_in_electron_masses": {"300 K": [1.1, 1.1, 1.2, 2.2], "600 K": [1.8, 1.8, 2.0, 3.0], "900 K": [2.9, 2.9, 3.0, 3.9]}, "seebeck_mass_in_electron_masses": {"300 K": [1.1, 1.1, 1.3, 2.4], "600 K": [1.7, 1.8, 1.9, 2.2], "900 K": [2.1, 2.1, 2.1, 2.3]}, "highest_power_factor_over_relaxation_time_1e10_W_per_m_K2_s": {"300 K": 8.1, "600 K": 15, "900 K": 19}, "doping_at_that_power_factor_per_cm3": {"300 K": 5e+20, "600 K": 5e+20, "900 K": 8e+20}, "seebeck_coefficient_at_that_power_factor_microvolt_per_K": {"300 K": 97, "600 K": 158, "900 K": 178}, "with_a_coefficient_of_at_least_100_microvolt_per_K": {"highest_power_factor_over_relaxation_time_1e10_W_per_m_K2_s": {"300 K": 8.0}, "doping_at_that_power_factor_per_cm3": {"300 K": 5e+20}, "seebeck_coefficient_at_that_power_factor_microvolt_per_K": {"300 K": 101}}, "gap_of_these_bands_eV": 3.39}, "structure": {"cell": {"a": 12.589, "b": 7.609, "c": 6.117}, "sites": [["Ag", "4a", 0.0731, 0.2195, 0], ["Zn", "4a", 0.1589, 0.4846, 0.4966], ["P", "4a", 0.0952, 0.7314, 0.9945], ["S", "4a", 0.0624, 0.2326, 0.4133], ["S", "4a", 0.113, 0.7482, 0.3295], ["S", "4a", 0.168, 0.9465, 0.8549], ["S", "4a", 0.1696, 0.5099, 0.881]], "relaxed_in": "r²SCAN", "starting_structure": "a measured one from the Crystallography Open Database"}, "ground_state": {"method": "r²SCAN", "program": "dft", "energy_above_hull_meV_per_atom": 0, "magnetic_order": "none"}, "notes_on_the_results": {"notes": ["The bands are r²SCAN's, corrected by a fit to HSE06's own levels at 35 k-points. Near the edges the fit misses a point that is left out of it by about 2 meV, on average.", "The bands have a gap of 3.39 eV, against a gap of 2.63 eV in r²SCAN with spin–orbit coupling.", "The sums count the calculated bands' states within 1.2 eV of the band edges, with BoltzTraP2's limit on the Fermi function's argument (fd._FD_XMAX) set to 60. For the second set, our script finds the mean squared velocity at each energy in bins of 0.005 meV, on up to eight randomly shifted k-meshes.", "BoltzTraP2 interpolated the bands from 266 k-points that symmetry leaves distinct, and misses further points near the edges by about 3 meV. The crystal's lattice planes lie up to 12.6 Å apart, so each k-point near a band edge was put on a line of 12 across the zone, at right angles to those planes. As a check, the sums were repeated with lines of half as many, and with a Fourier series that is smoother from one line to the next, each time with other random shifts. That changes the given tables of Seebeck coefficients and conductivities by 5% or less, with a coefficient's size taken as at least 86 μV/K and at most 500.", "The highest power factor is sought among the dopings of 10¹⁷ to 10²¹ per cm³ that give the coefficient the carriers' own sign, and leave the Fermi level within 0.5 eV of the gap. At 300 K its coefficient is under 100 μV/K in size, so the carriers' own conduction of heat would leave a poor thermoelectric."]}, "run_times": {"this_property": ["r²SCAN+SOC single point with band energies, 7 runs (28 atoms, 18 k-points): from 25 s (bands at 4 k-points) to 1.7 min (bands at 43 k-points) on 16 vCPUs (AMD EPYC), summing to 7.3 min.", "Gaussian-process model of a hybrid's correction to the bands, 3 runs: 1 to 2 s each on 4 vCPUs (AMD EPYC), summing to 5 s.", "HSE06+SOC single point with band energies, 5 runs (28 atoms, 8 k-points, bands at 6 k-points, light settings): 3.0 to 4.1 min each on 32 vCPUs (AMD EPYC), summing to 18 min.", "r²SCAN+SOC single point with band energies, 3 runs (28 atoms, 18 k-points): from 4.2 min (bands at 48 k-points) to 4.5 min (bands at 47 k-points) on 16 vCPUs (Intel Xeon), summing to 13 min.", "BoltzTraP2, band interpolation and Boltzmann transport, 3 runs (28 atoms, 50 bands): from 23 s (266 irreducible k-points) to 24 s (164 irreducible k-points) on 4 vCPUs (AMD EPYC), summing to 70 s.", "Together these used 15 vCPU-hours."]}}